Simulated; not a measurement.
{"material": "amorphous WO₃", "defect": "interstitial H", "method": "These results are calculated by density functional theory, in the hybrid HSE06 unless a key names another functional. The film is modelled by 6 periodic cells, with no surface, which were chosen from 7 for a low energy and a wide gap. First the learned potential PET-MAD-S 1.6 quenched them from the melt at about 70 K/ps, with springs to keep hot anions from pairing. r²SCAN then aged each by keeping whichever of over 100 local disturbances lowered it, and r²SCAN+rVV10 relaxed it to zero stress. Plain r²SCAN then relaxed its atoms once more. Each site is a random hollow of a cell. The film only relaxes about the defect, and isn't melted or annealed with it, so an impurity that was there during growth may be bonded otherwise. The search can move the defect by a bond or more, and to another place at each charge. Our plane-wave PAW DFT code relaxed each charge at fixed volume and spin, first in r²SCAN (500 eV) from distorted starts and from the neighbouring charges' structures, and then in HSE06 (450 eV) from the best of those, at Γ. Spin–orbit coupling and zero-point motion are left out. Charged cells have Kumagai and Oba's correction, and vertical levels that of Gake et al., both in our own code, with the film's dielectric constants from perturbation theory in r²SCAN, at Γ in one to three of its cells. A carrier that is trapped away from the defect gets a point charge of its own, even in a neutral cell. Where such a neutral has one pair and no spin, the defect's point charge is shifted by the dipole of the ions' moves. With a distant carrier the correction is rough, and can be off by more than the error stated below.", "known_error": "In our tests, mostly on vacancies, H and main-group guests in oxides and nitrides, a site's thermodynamic level in HSE06 moved by 0.05 eV in VASP at the same structures (root mean square), by 0.2 in a cell four times as large, and by 0.2 with 60% more starts, which moved a mean of six sites by 0.1. Most hardly moved, and a few by 1 eV or more. Those starts moved HSE06's vertical levels by 0.4 eV, and formation energies in both HSE06 and r²SCAN by 0.2, apart from two sites in Si₃N₄. Where we compared them, HSE06's gaps of such cells lay from about 1.5 eV under measured ones (SiO₂ and AlN) to about 1 over (Nb₂O₅), so whether a level near an edge is in a real film's gap isn't settled.", "check_against_measurements": "In HSE06, eleven vertical levels in amorphous oxides were 0.9 eV from measured absorption, photoemission and detrapping energies (root mean square), which misses our bar of 0.6, though an absorption also has the attraction that these leave out. The error in a change was 1.2 eV, against 2.1 for predicting none. HSE06's thermodynamic levels in two silicate glasses failed against redox potentials in melts: under 80% of pairs were in order, and changes were worse than predicting none. A melt compensates each charge and these cells don't, and the errors follow the defect's charge, by about 1 eV for each unit.", "definitions": "A level is the Fermi level at which two relaxed charges are equal in energy, whatever barrier lies between them. A vertical level keeps the atoms of its first charge, and has no attraction between electron and hole. Each method's edges are its own highest filled and lowest empty levels of the same cell with nothing added. They can be tail states, and they and the film's own traps can lie on the miscoordinated atoms that a fast quench leaves. U is the level at which a charge gains an electron less that at which it loses one. It is given only at sites where every carrier is on or beside the defect, so its mean needn't be the difference of the mean levels. A carrier counts as spread if under about half of it lies in a sphere of 15 atoms' volume. So small a cell can't hold a shallow, hydrogen-like state. A state with no unpaired electron is spin-restricted. Each method has its own state of each charge, which is the lowest that it found before any correction, except that one with a spread carrier has to be 0.7 eV lower to count, and one with a carrier trapped elsewhere 0.5 eV. Charges that weren't tried can be lower, as the film itself can trap further carriers. A bond is any contact within 0.45 Å of the covalent radii's sum that no third atom bridges at over 80°. But two cations, or two anions, that have two N or O neighbours in common count as bonded only if they share a filled orbital near the gap. Formation energies have the Fermi level at the method's own valence edge, and exchange atoms with H₂ molecules. They leave out what the glass itself gained, where undoing the defect shows a gain. An atom's spin or share is that in its Voronoi cell. Where a state lists contacts between the film's cations, two that have an N or O neighbour in common appear only if they share a filled orbital near the gap. A real bond can be missing from that list.", "charges_tried": ["+1", "0", "−1"], "site": "5 of 6", "place_angstrom": [9.2, 5.44, 2.45], "the_host_cells_atoms_by_number_of_bonds_in_r2scan": {"O": {"1": 19, "2": 59, "3": 2, "4": 1}, "W": {"4": 2, "5": 11, "6": 14}}, "structure_before_relaxing_made_from_the_r2scan_host": {"lattice_angstrom": [[13.374, -1.443, -0.63], [-1.447, 11.248, -0.849], [-0.595, -0.816, 14.211]], "positions_angstrom": {"O1": [7.93, -0.95, 10.58], "O2": [1.66, 8.28, 4.82], "O3": [2.89, 4.2, 7.18], "O4": [11.06, 7.32, 10.98], "O5": [3.67, 4.47, -1.03], "O6": [5.8, 1.0, 13.65], "O7": [8.21, 0.71, 8.37], "O8": [-0.3, 8.32, -0.33], "O9": [2.09, 5.77, 5.51], "O10": [-0.54, 13.14, 4.36], "O11": [12.19, 4.43, -0.32], "O12": [3.42, 1.21, 6.12], "O13": [3.46, 5.69, 9.43], "O14": [5.84, 3.75, 13.63], "O15": [7.84, 7.04, 8.69], "O16": [6.9, 5.35, 4.56], "O17": [5.08, 8.54, 5.08], "O18": [1.64, 6.69, -0.65], "O19": [-0.4, 6.8, 5.9], "O20": [3.27, 6.13, 12.15], "O21": [5.88, 5.68, 10.24], "O22": [7.92, 1.1, 1.67], "O23": [0.51, 3.39, 12.7], "O24": [0.62, 9.84, 10.34], "O25": [-3.66, 6.85, 10.05], "O26": [6.2, 7.37, 2.68], "O27": [7.21, 4.53, 8.21], "O28": [2.78, 0.08, 9.19], "O29": [3.03, 1.44, 2.77], "O30": [1.18, 8.39, 12.4], "O31": [1.45, 4.8, 10.67], "O32": [3.33, 8.43, 0.15], "O33": [3.04, 2.9, 9.39], "O34": [4.44, 5.93, 4.45], "O35": [-1.07, 6.34, 11.54], "O36": [5.82, 9.74, 0.2], "O37": [1.35, 10.52, 0.43], "O38": [5.23, 7.59, 11.85], "O39": [3.17, 3.33, 4.43], "O40": [10.3, -0.29, 13.79], "O41": [6.89, 9.04, 7.17], "O42": [3.28, 7.71, 6.97], "O43": [6.28, 10.46, 12.46], "O44": [9.88, 5.69, 12.91], "O45": [1.31, 8.28, 1.88], "O46": [0.8, 8.83, 7.28], "O47": [7.24, 1.49, 10.84], "O48": [0.71, 10.76, 3.5], "O49": [3.08, -0.27, 13.44], "O50": [-1.12, 8.32, 9.1], "O51": [8.71, 9.03, 11.07], "O52": [9.65, 8.48, 6.99], "O53": [9.69, 0.83, 11.44], "O54": [10.35, 3.34, 11.51], "O55": [5.14, 7.86, 8.94], "O56": [5.92, 6.74, 6.68], "O57": [3.69, 9.47, 12.51], "O58": [5.3, 1.23, 9.15], "O59": [9.88, 8.29, 13.41], "O60": [4.44, -0.23, 11.14], "O61": [8.25, 2.56, 13.21], "O62": [5.25, 0.45, 1.33], "O63": [0.55, 3.44, 8.47], "O64": [4.39, 2.77, 0.71], "O65": [1.24, 6.07, 7.99], "O66": [1.91, 1.93, 0.27], "O67": [0.2, -0.36, 9.06], "O68": [4.63, 2.32, 11.52], "O69": [2.16, 1.4, 11.48], "O70": [-0.5, 0.79, 12.27], "O71": [8.54, 5.88, 6.47], "O72": [5.73, 7.0, 0.08], "O73": [8.07, 6.54, 11.33], "O74": [2.95, 8.22, 10.38], "O75": [3.34, 9.81, 3.1], "O76": [7.71, 7.84, 4.97], "O77": [8.01, 3.16, 5.9], "O78": [7.95, 3.98, 10.74], "O79": [5.28, 4.11, 6.17], "O80": [11.86, 4.17, 8.28], "O81": [4.6, 10.06, 7.61], "W82": [3.67, 4.66, 5.5], "W83": [8.65, 2.47, 11.57], "W84": [4.74, 2.51, 13.33], "W85": [8.14, 7.74, 6.88], "W86": [-2.12, 6.05, 13.2], "W87": [4.94, 8.34, 6.91], "W88": [11.49, 5.44, 9.33], "W89": [2.47, 1.43, 4.72], "W90": [1.18, 7.13, 6.41], "W91": [7.0, 0.33, 0.49], "W92": [0.9, 1.63, 12.73], "W93": [4.37, 6.98, 10.23], "W94": [9.6, 7.51, 11.92], "W95": [9.35, -0.67, 12.45], "W96": [2.31, 9.73, 11.35], "W97": [3.53, 1.15, 1.07], "W98": [1.75, 9.27, 3.33], "W99": [6.15, 7.06, 4.34], "W100": [7.21, 4.58, 6.31], "W101": [3.75, 1.37, 10.01], "W102": [1.88, 4.44, 8.73], "W103": [7.6, 5.56, 9.77], "W104": [1.95, 4.88, 12.42], "W105": [5.0, 8.32, -0.67], "W106": [-0.01, 9.82, 8.62], "W107": [1.42, 8.78, -0.11], "W108": [7.07, 0.12, 9.47], "H109": [9.2, 5.44, 2.45]}}, "gap_in_hse06_ev": 3.59, "gap_in_r2scan_ev": 2.62, "levels": [{"charges": "+1/0", "above_valence_edge_in_hse06_ev": 3.14, "below_conduction_edge_in_hse06_ev": 0.45, "above_valence_edge_in_r2scan_ev": 2.41, "notes_on_hse06": ["Here a carrier lies mainly on the film's atoms beyond the defect's first neighbours at charge 0, in a trap that the film has anyway or that the defect made."]}, {"charges": "0/−1", "above_valence_edge_in_hse06_ev": 3.32, "below_conduction_edge_in_hse06_ev": 0.27, "above_valence_edge_in_r2scan_ev": 2.61, "notes_on_hse06": ["Here a carrier lies mainly on the film's atoms beyond the defect's first neighbours at charge 0 and −1, in a trap that the film has anyway or that the defect made."]}], "gained_by_the_glass_itself_in_hse06_ev": 0.13, "states_in_hse06": [{"charge": "+1", "unpaired_electrons": 0, "carriers": "on or beside the defect", "lowest_of_the_charges_tried_at_fermi_levels": "below 3.14 eV", "formation_energy_in_hse06_ev": -3.93, "formation_energy_in_r2scan_ev": -3.0, "correction_included_in_hse06_ev": 0.06, "bonds_of_the_added_H": "O at 1.02, O at 1.39 Å", "unpaired_electrons_tried_in_either_method": [0], "starts": {"HSE06": 4, "r²SCAN": 25}, "largest_force_ev_per_angstrom": 0.027, "relaxed_positions_of_atoms_that_moved_over_0.15_angstrom": {"O1": [7.7, -0.92, 10.34], "O2": [1.5, 8.13, 4.75], "O3": [3.18, 4.29, 7.32], "O4": [10.6, 8.29, 13.25], "O5": [3.52, 4.39, -1.02], "O6": [5.69, 1.06, 13.86], "O7": [8.35, 0.64, 8.18], "O9": [2.19, 5.66, 5.57], "O12": [3.24, 1.03, 6.19], "O13": [3.77, 5.69, 9.62], "O14": [5.59, 3.8, 13.8], "O15": [8.18, 7.17, 8.43], "O16": [6.96, 5.22, 4.49], "O17": [5.17, 8.44, 4.83], "O19": [-0.3, 6.58, 6.09], "O20": [3.27, 6.1, 12.4], "O21": [6.32, 6.17, 10.19], "O22": [7.59, 1.15, 2.05], "O24": [0.7, 9.71, 10.32], "O25": [-3.48, 6.7, 9.66], "O26": [6.17, 7.0, 2.53], "O27": [7.32, 4.69, 8.17], "O29": [2.79, 1.42, 2.77], "O34": [4.47, 5.76, 4.41], "O35": [-1.28, 6.46, 11.57], "O36": [5.69, 9.82, 0.31], "O39": [3.19, 3.19, 4.57], "O40": [10.39, 0.11, 14.27], "O41": [6.98, 9.01, 6.87], "O42": [3.38, 7.78, 6.74], "O43": [6.28, 10.73, 12.86], "O44": [9.8, 5.69, 13.15], "O47": [7.33, 1.67, 10.49], "O50": [-0.92, 8.12, 9.09], "O51": [8.5, 9.18, 11.74], "O52": [9.74, 8.56, 6.5], "O53": [9.49, 0.87, 11.73], "O55": [5.19, 7.91, 8.65], "O56": [6.03, 6.72, 6.38], "O59": [8.0, 7.66, 13.99], "O61": [7.89, 2.75, 13.02], "O62": [5.04, 0.46, 1.42], "O63": [0.78, 3.52, 8.36], "O64": [4.18, 2.75, 0.75], "O65": [1.52, 6.14, 8.08], "O66": [1.78, 1.87, 0.18], "O67": [0.2, -0.6, 9.07], "O70": [-0.62, 0.88, 12.16], "O71": [8.64, 5.88, 6.27], "O72": [5.78, 7.18, 0.16], "O73": [8.84, 6.72, 10.99], "O74": [3.12, 8.25, 10.38], "O75": [3.21, 9.75, 3.18], "O76": [7.75, 7.74, 4.68], "O77": [8.15, 3.14, 6.02], "O78": [8.08, 4.18, 10.65], "O79": [5.43, 4.02, 6.13], "O80": [12.18, 3.84, 8.34], "O81": [4.7, 10.14, 7.21], "W82": [3.78, 4.55, 5.54], "W83": [8.55, 2.6, 11.48], "W84": [4.62, 2.5, 13.43], "W85": [8.27, 7.76, 6.59], "W87": [5.01, 8.42, 6.66], "W88": [11.66, 5.21, 9.17], "W89": [2.34, 1.34, 4.78], "W91": [6.83, 0.4, 0.77], "W93": [4.57, 7.15, 10.11], "W94": [9.14, 7.58, 12.74], "W95": [9.4, -0.41, 13.02], "W97": [3.31, 1.15, 1.09], "W99": [6.22, 6.86, 4.28], "W102": [2.06, 4.49, 8.79], "W103": [7.97, 5.81, 9.65], "W108": [7.09, 0.2, 9.21], "H109": [6.07, 7.0, 1.51]}}, {"charge": "0", "unpaired_electrons": 1, "carriers": "some trapped elsewhere in the film", "lowest_of_the_charges_tried_at_fermi_levels": "above 3.14 eV and below 3.32 eV", "formation_energy_in_hse06_ev": -0.79, "formation_energy_in_r2scan_ev": -0.59, "correction_included_in_hse06_ev": 0.04, "bonds_of_the_added_H": "O at 1.03, O at 1.38 Å", "atoms_with_most_spin": [{"atom": "W97", "spin": 0.46, "from_the_added_atom_angstrom": 6.5, "bonds": "O at 1.78, O at 1.92, O at 1.94, O at 1.97, O at 1.98, O at 2.00 Å"}, {"atom": "W107", "spin": 0.13, "from_the_added_atom_angstrom": 5.2, "bonds": "O at 1.78, O at 1.82, O at 1.82, O at 1.97, O at 2.04, O at 2.10 Å"}, {"atom": "W91", "spin": 0.12, "from_the_added_atom_angstrom": 4.9, "bonds": "O at 1.67, O at 1.86, O at 1.91, O at 1.95, O at 2.00, O at 2.40 Å"}], "unpaired_electrons_tried_in_either_method": [1], "starts": {"HSE06": 6, "r²SCAN": 35}, "largest_force_ev_per_angstrom": 0.025, "relaxed_positions_of_atoms_that_moved_over_0.15_angstrom": {"O1": [7.74, -0.9, 10.31], "O2": [1.52, 8.14, 4.76], "O3": [3.22, 4.31, 7.32], "O4": [10.6, 8.26, 13.26], "O6": [5.75, 1.01, 13.81], "O7": [8.31, 0.68, 8.13], "O9": [2.19, 5.66, 5.58], "O12": [3.32, 1.01, 6.16], "O13": [3.8, 5.67, 9.62], "O14": [5.6, 3.74, 13.97], "O15": [8.2, 7.18, 8.39], "O16": [6.95, 5.25, 4.45], "O17": [5.15, 8.45, 4.85], "O19": [-0.3, 6.6, 6.1], "O20": [3.23, 6.2, 12.35], "O21": [6.34, 6.17, 10.14], "O22": [7.64, 1.1, 2.08], "O24": [0.68, 9.69, 10.34], "O25": [-3.44, 6.73, 9.63], "O26": [6.12, 7.04, 2.51], "O27": [7.36, 4.7, 8.12], "O29": [2.79, 1.41, 2.79], "O34": [4.46, 5.79, 4.42], "O35": [-1.26, 6.47, 11.57], "O39": [3.19, 3.19, 4.59], "O40": [10.4, 0.11, 14.3], "O41": [6.98, 9.03, 6.85], "O42": [3.38, 7.77, 6.75], "O43": [6.31, 10.71, 12.87], "O44": [9.76, 5.67, 13.12], "O47": [7.36, 1.69, 10.47], "O50": [-0.87, 8.1, 9.09], "O51": [8.52, 9.19, 11.74], "O52": [9.73, 8.59, 6.45], "O53": [9.49, 0.89, 11.76], "O55": [5.21, 7.92, 8.66], "O56": [6.05, 6.74, 6.37], "O59": [8.0, 7.64, 13.98], "O61": [7.91, 2.82, 12.99], "O62": [5.08, 0.47, 1.43], "O63": [0.81, 3.52, 8.34], "O64": [4.16, 2.76, 0.7], "O65": [1.53, 6.15, 8.08], "O66": [1.75, 1.87, 0.15], "O67": [0.19, -0.63, 9.09], "O68": [4.59, 2.22, 11.64], "O70": [-0.66, 0.93, 12.17], "O71": [8.66, 5.91, 6.21], "O72": [5.76, 7.15, 0.14], "O73": [8.85, 6.75, 10.96], "O74": [3.11, 8.24, 10.34], "O76": [7.73, 7.78, 4.65], "O77": [8.18, 3.17, 5.94], "O78": [8.11, 4.2, 10.6], "O79": [5.45, 4.03, 6.1], "O80": [12.19, 3.82, 8.36], "O81": [4.69, 10.15, 7.23], "W82": [3.79, 4.56, 5.54], "W83": [8.58, 2.62, 11.47], "W84": [4.65, 2.45, 13.5], "W85": [8.27, 7.79, 6.56], "W86": [-2.21, 6.1, 13.32], "W87": [5.02, 8.43, 6.69], "W88": [11.69, 5.21, 9.18], "W91": [6.84, 0.38, 0.81], "W92": [0.77, 1.69, 12.67], "W93": [4.56, 7.15, 10.11], "W94": [9.14, 7.58, 12.73], "W95": [9.41, -0.4, 13.04], "W97": [3.29, 1.08, 1.11], "W99": [6.2, 6.9, 4.26], "W102": [2.08, 4.5, 8.8], "W103": [7.99, 5.82, 9.62], "W106": [0.14, 9.76, 8.59], "W108": [7.09, 0.23, 9.2], "H109": [6.03, 7.01, 1.48]}}, {"charge": "−1", "unpaired_electrons": 2, "carriers": "some trapped elsewhere in the film", "lowest_of_the_charges_tried_at_fermi_levels": "above 3.32 eV", "formation_energy_in_hse06_ev": 2.52, "formation_energy_in_r2scan_ev": 2.02, "correction_included_in_hse06_ev": 0.0, "bonds_of_the_added_H": "O at 1.04, O at 1.36 Å", "atoms_with_most_spin": [{"atom": "W102", "spin": 0.61, "from_the_added_atom_angstrom": 7.9, "bonds": "O at 1.67, O at 1.95, O at 1.98, O at 1.99, O at 2.04, O at 2.25 Å"}, {"atom": "W97", "spin": 0.42, "from_the_added_atom_angstrom": 6.6, "bonds": "O at 1.78, O at 1.91, O at 1.94, O at 1.95, O at 1.98, O at 2.00 Å"}, {"atom": "W107", "spin": 0.17, "from_the_added_atom_angstrom": 5.2, "bonds": "O at 1.78, O at 1.83, O at 1.83, O at 1.98, O at 2.03, O at 2.06 Å"}, {"atom": "W91", "spin": 0.12, "from_the_added_atom_angstrom": 4.9, "bonds": "O at 1.67, O at 1.86, O at 1.90, O at 1.94, O at 2.00, O at 2.39 Å"}], "other_minima": [{"uncorrected_energy_over_this_in_hse06_ev": 0.2, "unpaired_electrons": 0}], "unpaired_electrons_tried_in_either_method": [0, 2], "starts": {"HSE06": 4, "r²SCAN": 30}, "largest_force_ev_per_angstrom": 0.024, "relaxed_positions_of_atoms_that_moved_over_0.15_angstrom": {"O1": [7.74, -0.89, 10.33], "O2": [1.54, 8.19, 4.75], "O3": [3.25, 4.3, 7.26], "O4": [10.63, 8.27, 13.17], "O6": [5.74, 1.0, 13.8], "O7": [8.31, 0.69, 8.15], "O10": [-0.67, 13.08, 4.39], "O11": [12.09, 4.49, -0.21], "O12": [3.21, 1.04, 6.2], "O13": [3.76, 5.66, 9.62], "O14": [5.6, 3.73, 13.99], "O15": [8.17, 7.19, 8.38], "O16": [6.99, 5.29, 4.42], "O17": [5.15, 8.49, 4.84], "O19": [-0.3, 6.62, 6.06], "O20": [3.23, 6.19, 12.37], "O21": [6.31, 6.14, 10.12], "O22": [7.66, 1.09, 2.05], "O24": [0.69, 9.67, 10.34], "O25": [-3.45, 6.76, 9.63], "O26": [6.12, 7.08, 2.49], "O27": [7.36, 4.69, 8.1], "O29": [2.81, 1.41, 2.8], "O35": [-1.28, 6.51, 11.58], "O39": [3.16, 3.2, 4.59], "O40": [10.39, 0.1, 14.29], "O41": [6.97, 9.05, 6.88], "O42": [3.38, 7.78, 6.73], "O43": [6.3, 10.71, 12.84], "O44": [9.74, 5.7, 13.12], "O47": [7.37, 1.69, 10.49], "O50": [-0.87, 8.1, 9.08], "O51": [8.52, 9.2, 11.69], "O52": [9.72, 8.6, 6.43], "O53": [9.51, 0.91, 11.76], "O55": [5.18, 7.92, 8.66], "O56": [6.05, 6.76, 6.37], "O59": [8.03, 7.7, 13.96], "O61": [7.92, 2.84, 13.0], "O62": [5.09, 0.46, 1.44], "O63": [0.76, 3.5, 8.34], "O64": [4.16, 2.75, 0.7], "O65": [1.53, 6.16, 8.01], "O66": [1.75, 1.83, 0.17], "O67": [0.18, -0.64, 9.08], "O68": [4.61, 2.21, 11.64], "O70": [-0.66, 0.93, 12.18], "O71": [8.64, 5.93, 6.2], "O72": [5.79, 7.16, 0.12], "O73": [8.81, 6.75, 10.95], "O76": [7.71, 7.81, 4.65], "O78": [8.11, 4.2, 10.58], "O79": [5.46, 4.08, 6.04], "O80": [12.17, 3.82, 8.38], "O81": [4.69, 10.15, 7.24], "W83": [8.58, 2.65, 11.47], "W84": [4.64, 2.45, 13.5], "W85": [8.25, 7.8, 6.52], "W86": [-2.22, 6.13, 13.33], "W87": [5.02, 8.44, 6.68], "W88": [11.68, 5.22, 9.18], "W89": [2.33, 1.36, 4.78], "W91": [6.84, 0.37, 0.79], "W93": [4.54, 7.14, 10.11], "W94": [9.14, 7.59, 12.68], "W95": [9.41, -0.4, 13.02], "W97": [3.3, 1.06, 1.12], "W99": [6.16, 6.9, 4.24], "W102": [2.06, 4.43, 8.81], "W103": [7.97, 5.83, 9.58], "W106": [0.14, 9.77, 8.58], "W108": [7.09, 0.23, 9.22], "H109": [6.05, 7.04, 1.45]}}]}